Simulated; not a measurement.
{"formula": "Mg2VCl6", "space_group": "C2/m", "property": "band gap", "method": {"name": "HSE06, without phonons or spin–orbit coupling", "program": "dft", "known_error": "In our tests on 44 magnetic insulators of 3d metals, HSE06 missed the measured gap, mostly an edge of absorption, by 0.7 eV on average, and was usually too wide."}, "notes": ["Whether the gap is direct is judged in the zone of the magnetic cell, which is twice as large as the crystal's primitive cell and folds its bands.", "Excitations within a partly filled d shell can absorb light far below this gap.", "The remaining notes are on the crystal's structure and ground state.", "r²SCAN+U+rVV10 can choose the wrong magnetic order, or give one to a crystal that really has none."], "structure": {"cell": {"a": 15.657, "b": 3.606, "c": 7.173, "beta": 102.47}, "sites": [["Mg", "4i", 0.3335, 0, 0.6668], ["V", "2a", 0, 0, 0], ["Cl", "4i", 0.1631, 0, 0.0911], ["Cl", "4i", 0.17, 0, 0.5753], ["Cl", "4i", 0.4967, 0, 0.7573]], "relaxed_in": "r²SCAN+U+rVV10 (U = 1 eV on V)", "starting_structure": "a calculated one from the Alexandria database"}, "values": {"band_gap_eV": 4.62, "gap_type": "direct", "least_direct_gap_eV": 4.62, "sizes_of_the_largest_moments_within_atomic_spheres_μB": {"V": 2.49}}, "ground_state": {"method": "r²SCAN+U+rVV10", "program": "dft", "energy_above_hull_meV_per_atom": 0, "band_gap_eV": 3.5, "magnetic_order": "antiferromagnetic"}, "run_times": {"this_property": ["HSE06 single point with band energies (18 atoms, 18 k-points, bands at 8 k-points, spin-polarised): 77 s on 16 vCPUs (Intel Xeon)."]}}